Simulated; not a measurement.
{"formula": "Sc3RuRh2Ge3", "space_group": "Amm2", "property": "phonon-limited electrical resistivity", "method": {"name": "An attempt at harmonic phonons and their coupling to the electrons by linear response in r²SCAN, without spin–orbit coupling", "program": "dft", "known_error": "In our tests, several metals that have been made had an imaginary phonon in PBEsol, and of the 48 that didn't, three had one in r²SCAN."}, "values": {"resistivity_300K_microohm_cm": null}, "structure": {"cell": {"a": 3.73, "b": 11.643, "c": 6.771}, "sites": [["Sc", "2a", 0, 0, 0], ["Sc", "4d", 0, 0.2057, 0.3757], ["Ru", "2b", 0.5, 0, 0.341], ["Rh", "4e", 0.5, 0.123, 0.7075], ["Ge", "2a", 0, 0, 0.5847], ["Ge", "4e", 0.5, 0.1667, 0.084]], "relaxed_in": "r²SCAN", "starting_structure": "a calculated one from the Open Quantum Materials Database"}, "ground_state": {"method": "r²SCAN", "program": "dft", "energy_above_hull_meV_per_atom": 3, "magnetic_order": "none"}, "notes_on_the_results": {"notes": ["No value is given. In r²SCAN it has an imaginary harmonic phonon, of 10.6i meV at q = (0.5, 0.5, 0.5) in the reciprocal axes of the cell that is given. The crystal may distort, or be held by its atoms' own motion, or the functional may be wrong. In that phonon, Ru has 40% of the atoms' mean square displacement, Ge 34% and Sc 17%. That displacement is 49% along a and 44% along c. Of the mean square motion between Ru and its nearest neighbours (Ge), 1% is along the bonds and the rest across them. There were 2 runs, in which the phonons' mesh, the k-points and the Fermi surface's mesh stood for supercells of the following widths. At 11, 34 and 90 Å, some phonons came out imaginary between the calculated wavevectors. At 13, 39 and 105 Å, a calculated phonon was imaginary, at 10.6i meV."]}, "run_times": {"this_property": ["r²SCAN single point, 2 runs (9 atoms): 18 s (72 k-points) and 74 s (600 k-points) on 4 vCPUs (Intel Xeon).", "r²SCAN relaxation, 2 runs (9 atoms, 4 steps): 12 s (240 k-points) and 26 s (600 k-points) on 16 vCPUs (Intel Xeon).", "r²SCAN DFPT electron–phonon coupling with its ground state, Boltzmann resistivity and Eliashberg equations, completed despite an imaginary phonon (9 atoms, 243 k-points, 9-point q-mesh, 4,608-point fine k- and q-mesh): 37 min on 60 vCPUs (Intel Xeon).", "r²SCAN DFPT electron–phonon coupling with its ground state, Boltzmann resistivity and Eliashberg equations, stopped early after an imaginary phonon (9 atoms, 324 k-points, 12-point q-mesh): 4.9 min on 60 vCPUs (Intel Xeon).", "Together these used 42 vCPU-hours."]}}